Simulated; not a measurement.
{"material": "amorphous Sb₁₃Te₄₉S₃₈", "family": "selector and phase-change alloys", "design": {"base": "Te", "second": "Sb", "second_percent": 13, "third": "S", "third_percent": 38, "fourth": null, "fourth_percent": 0}, "nominal_atomic_percent": {"S": 38.0, "Sb": 13.0, "Te": 49.0}, "method": "A learned potential (a NEP) made 4 melts of about 100 atoms at 1400 K. The DFT code then cooled them on r²SCAN+rVV10's own forces, from 1200 to 300 K at 14 K/ps under 0.3 GPa, at Γ, with large-core PAW datasets, a cutoff of 300 eV, a smearing of 0.15 eV, steps of 7 fs and a loose convergence of the electrons. It then relaxed the atoms and the volume at 0 K, with its usual datasets. The load was chosen to bring six trial glasses near their measured densities when a learned potential cooled them. So fast a quench leaves more disorder than a real glass has, and the composition may really crystallise or unmix. The DFT code calculated the cells in r²SCAN+rVV10 at Γ, without spin. A cell counts as relaxed if no force is over 0.15 eV/Å. A learned potential proposes how the ions follow a strain or a field, and directions in which it slides are pinned. That can leave one cell's modulus a fifth too high. The moduli are Voigt's averages, an upper bound. Neighbours are counted within 0.4 Å of the sum of their covalent radii but not across four-membered rings, and their means are over the atoms. The mean bond length averages each kind of bond's median. The formation energy is from the elements' crystals, in the same build and at the same cutoff but on their own k-meshes, with no correction. The electrons' responses are plain r²SCAN's. ε∞ and the Born charges are by perturbation theory, on a shifted 2×2×2 mesh. The spectrum is the DFT code's, of independent electrons on a 2×2×2 mesh, with the empty bands raised by HSE06's shift. Tauc's line is fitted where α is 100,000 to 400,000 per cm. The index is at 1550 nm, from that spectrum alone. The index leaves out the defects' absorption, below the Tauc gap or under 0.25 eV in r²SCAN. From that cut up to the foot of the range of Tauc's fit, or to 0.2 eV above the cut if that is higher, ε₂ is capped by a curve of Tauc's form, (1 − cut/E)², which is scaled to meet the spectrum there, so that ε₂ falls to zero with no step. That shape is a choice. The index's standard error holds the cut and the cap still. A nearly gapless cell's index can be a fifth from the others'. In plain r²SCAN the mean gap of the cells is 0.47 eV at Γ, but 0.34 eV on the spectrum's mesh, so a gap at Γ can overstate a cell's band gap.", "check_against_measurements": "None of these values has been checked against measurements.", "density_g_per_cm3": {"mean": 4.71, "standard_error": 0.035, "cells": 4}, "youngs_modulus_gpa": null, "refractive_index": {"mean": 3.527, "standard_error": 0.051, "cells": 4}, "static_dielectric_constant": {"mean": 21.093, "standard_error": 0.212, "cells": 2}, "tauc_gap_ev": {"mean": 0.884, "standard_error": 0.036, "cells": 4}, "mean_coordination": {"mean": 2.21, "standard_error": 0.043, "cells": 4}, "mean_bond_length_angstrom": {"mean": 2.577, "standard_error": 0.009, "cells": 4}, "formation_energy_ev_per_atom": {"mean": 0.027, "standard_error": 0.002, "cells": 4}, "reuss_lower_bound_on_youngs_modulus_gpa": null, "neighbours": {"S": {"S": {"number": 0.224, "median_distance_angstrom": 2.046}, "Sb": {"number": 0.875, "median_distance_angstrom": 2.493}, "Te": {"number": 0.862, "median_distance_angstrom": 2.441}}, "Sb": {"S": {"number": 2.558, "median_distance_angstrom": 2.493}, "Te": {"number": 0.519, "median_distance_angstrom": 2.878}}, "Te": {"S": {"number": 0.668, "median_distance_angstrom": 2.441}, "Sb": {"number": 0.138, "median_distance_angstrom": 2.878}, "Te": {"number": 1.367, "median_distance_angstrom": 2.799}}}, "spectrum": {"note": "Near and below the gap it includes the defect states that so fast a quench leaves. There one cell's transition can dominate, and so coarse a mesh can exaggerate it. Points that those lowest transitions dominate are left out.", "photon_energy_ev": [0.9, 1.4, 1.9, 2.4, 2.9, 3.4, 3.9], "epsilon_2": [2.504, 4.29, 8.562, 11.285, 12.432, 11.964, 10.58]}, "each_cells_hse06_gap_between_levels_at_gamma_ev": [0.62, 0.471, 0.485, 1.148], "hse06_shift_of_the_spectrum_ev": 0.357, "each_cells_refractive_index": [3.442, 3.646, 3.574, 3.443], "notes_on_the_results": {"why_null": "Values of youngs_modulus_gpa and reuss_lower_bound_on_youngs_modulus_gpa that aren't known to be sound are left out.", "remarks": ["Cell 2 gave no response to a field. Its gap in r²SCAN is under 0.25 eV, at Γ or on a 2×2×2 mesh, which is too narrow for a response to a field.", "Cell 3 gave no response to a field. Its gap in r²SCAN is under 0.25 eV, at Γ or on a 2×2×2 mesh, which is too narrow for a response to a field.", "HSE06's highest filled and lowest empty levels at Γ may be a defect's.", "HSE06's shift is how much further apart it puts the six levels on each side of the gap, on average, than r²SCAN does.", "Tauc's line is fitted to the cells' mean r²SCAN spectrum of independent electrons, raised by HSE06's shift, where α is 100,000 to 400,000 cm⁻¹.", "The cells that have a spectrum have a mean density of 4.710 g/cm³.", "The index depends on the place and the shape of its cut. With a linear ramp from 0.2 eV below the cut to 0.2 eV above it, in place of the cap, it would be 3.661."]}, "run_times": ["melt and quench on a learned NEP in LAMMPS, and an anneal on PET-MAD-S 1.6, of which only 4 hot melts are used here, 6 runs (97 to 103 atoms): 1,410 to 1,556 s each on 4 vCPUs (AMD EPYC).", "r²SCAN+rVV10 dynamics in the DFT code, for one of a quench's four stages, 16 runs (97 to 103 atoms): 243 to 414 s each on one H100.", "r²SCAN+rVV10 relaxation, 4 runs (97 to 103 atoms): 110 to 148 s each on 8 vCPUs (AMD EPYC, Intel Xeon).", "r²SCAN optical spectrum and HSE06 levels in the DFT code, 4 runs (97 to 103 atoms): 110 to 342 s each on 16 vCPUs (AMD EPYC, Intel Xeon).", "r²SCAN+rVV10 elastic constants in the DFT code, with the ions' moves proposed by the learned potential PET-MAD-S 1.6, 4 runs (97 to 103 atoms): 241 to 528 s each on 16 vCPUs (AMD EPYC, Intel Xeon).", "r²SCAN response to a field in the DFT code, 2 runs (97 to 103 atoms): 28 to 33 s each on one H100.", "r²SCAN+rVV10 force constants in the DFT code, along moves proposed by the learned potential PET-MAD-S 1.6, 2 runs (97 to 103 atoms): 198 to 262 s each on 16 vCPUs (AMD EPYC, Intel Xeon)."]}